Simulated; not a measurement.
{"formula": "La2Pd3GaAl4", "space_group": "P-4m2", "property": "orbital make-up of the electronic states", "method": {"name": "r²SCAN, with Löwdin's projections of the states", "program": "our DFT code", "known_error": "In our tests on 61 crystals, our DFT code and VASP agreed within 0.05 eV on a centre and 1 point on a share nine times in ten, but another choice of orbitals often changes a share by 10 to 60% of itself, and typically moves a centre by 0.1 eV, or by 0.3 for an early metal's d and 0.7 for a metal's p."}, "notes": ["Our DFT code projects the states on free atoms' orbitals, made orthogonal by Löwdin's method, and our own script averages over energy, so counts and shares are approximate.", "A shell's centre is the mean energy of the middle 80% of its filled states, over all its element's atoms, and its marks are the means around their 10% and 90% points. Its count includes its share of the bonds, so a formally empty shell has one too.", "Energies are from the Fermi level, and states are counted down to −12 eV, or −17 for La 5d, Ga 4s, Ga 4p and Al 3p. A shell may have gaps between its marks, so its centre is a mean and needn't be a level. Weight in a distant band can pull a mark far out, and the centre too.", "Densities of states are of both spins, and are converged to about 5%, except beside narrow peaks and in dips. Those at the Fermi level are averaged over about 0.1 eV, so beside a steep edge they take in its tail.", "The rest of the states lies in shells that aren't named, such as most elements' outer s, or in no orbital, as between the atoms. Most metals' empty p shells aren't projected on, so their neighbours' counts and shares take in part of that weight.", "The d shell of La is wide enough to take in part of the neighbours' states, so its weight in the filled states and at the Fermi level can be too high.", "The f shell of La is empty in the free atom, so its count is mixed in from other states, and its weight in the filled states and at the Fermi level depends much on the projection."], "values": {"filled_shells": {"La 5d": {"electrons_per_atom": 2.1, "centre_eV": -2.18, "lower_mark_eV": -6.0, "upper_mark_eV": -0.2}, "La 4f": {"electrons_per_atom": 0.1, "centre_eV": -1.74, "lower_mark_eV": -4.5, "upper_mark_eV": -0.2}, "Pd 4d": {"electrons_per_atom": 9.3, "centre_eV": -3.56, "lower_mark_eV": -4.7, "upper_mark_eV": -2.3}, "Ga 4s": {"electrons_per_atom": 1.0, "centre_eV": -6.76, "lower_mark_eV": -8.7, "upper_mark_eV": -2.0}, "Ga 4p": {"electrons_per_atom": 2.3, "centre_eV": -3.05, "lower_mark_eV": -6.3, "upper_mark_eV": -0.7}, "Al 3p": {"electrons_per_atom": 2.1, "centre_eV": -2.65, "lower_mark_eV": -6.3, "upper_mark_eV": -0.3}}, "states_at_the_fermi_level_per_eV_per_atom": 0.61, "mean_states_per_eV_per_atom_in_ranges_from_the_fermi_level": {"−1.5 to 0 eV": 0.52, "−0.3 to 0 eV": 0.68, "0 to 0.3 eV": 0.57, "0 to 1.5 eV": 0.41}, "shares_at_the_fermi_level_percent": {"Al 3p": 41, "La 5d": 32, "Pd 4d": 10, "Ga 4p": 3, "La 4f": 3, "Ga 4s": 1, "the rest": 10}, "states_at_the_fermi_level_per_eV_per_atom_of_its_element": {"La 5d": 0.99, "La 4f": 0.08, "Pd 4d": 0.21, "Ga 4s": 0.033, "Ga 4p": 0.21, "Al 3p": 0.63}}, "structure": {"cell": {"a": 4.388, "c": 10.338}, "sites": [["La", "2g", 0, 0.5, 0.2465], ["Pd", "1a", 0, 0, 0], ["Pd", "2g", 0, 0.5, 0.6243], ["Ga", "1b", 0.5, 0.5, 0], ["Al", "1c", 0.5, 0.5, 0.5], ["Al", "1d", 0, 0, 0.5], ["Al", "2g", 0, 0.5, 0.8658]], "relaxed_in": "r²SCAN", "starting_structure": "a calculated one from the Alexandria database"}, "ground_state": {"method": "r²SCAN", "program": "our DFT code", "energy_above_hull_meV_per_atom": 47, "magnetic_order": "none"}, "notes_on_the_results": {"notes": ["Within 1.5 eV of the Fermi level the density of states, per eV and atom and averaged over about 0.1 eV, is highest (0.73) at −0.25 eV. It stays above half of that from −1.28 to +0.72 eV. Within 1.5 eV of the Fermi level it is lowest (0.30) at the upper end of that range."]}, "run_times": {"this_property": ["Our DFT code, r²SCAN single point with density of states (10 atoms, 256 k-points, 1,575-point k-mesh for the density of states): 31 s on 16 vCPUs (AMD EPYC)."]}}